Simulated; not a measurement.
{"formula": "HfHTeCl", "space_group": "R3m", "property": "band gap", "method": {"name": "HSE06, without phonons or spin–orbit coupling, but for the values that name the coupling", "program": "dft", "known_error": "In our tests on 150 semiconductors to which it gave 1 to 4 eV, HSE06 missed the measured gap by 0.3 eV on average, and was up to about 1 eV too narrow in ionic ones."}, "notes": ["HSE06's band edges were sought on its k-mesh, at points where the ground state's bands lie at or near their edges, and where its own levels pointed to a narrower gap. So a place that symmetry doesn't fix is usually taken from those bands, and is only rough.", "The change that spin–orbit coupling makes to the gap is from HSE06 made self-consistent with it.", "In our tests on 16 gaps under 4 eV, HSE06 with the coupling was 0.2 eV narrower than measured on average, and it can be 1 eV narrower in an ionic crystal.", "Coordinates of k are in the reciprocal axes of the conventional cell."], "structure": {"cell": {"a": 3.601, "c": 21.013}, "sites": [["Hf", "3a", 0, 0, 0], ["H", "3a", 0, 0, 0.3337], ["Te", "3a", 0, 0, 0.5732], ["Cl", "3a", 0, 0, 0.7481]], "relaxed_in": "r²SCAN+rVV10", "starting_structure": "a calculated one from the Alexandria database"}, "values": {"band_gap_eV": 2.29, "gap_type": "indirect", "valence_top_at": "near k = (0.02, 0.07, 1.5)", "conduction_bottom_at": "near k = (0.2, 0, 0.1)", "least_direct_gap_eV": 2.54, "least_direct_gap_at": "near k = (0.2, 0, 0.1)", "band_gap_with_spin_orbit_eV": 2.03, "least_direct_gap_with_spin_orbit_eV": 2.36}, "ground_state": {"method": "r²SCAN+rVV10", "program": "dft", "energy_above_hull_meV_per_atom": 0, "band_gap_eV": 1.91, "band_gap_with_spin_orbit_eV": 1.67, "magnetic_order": "none"}, "run_times": {"this_property": ["HSE06 single point with band energies, 2 runs (4 atoms): 11 s (49 k-points, bands at 4 k-points) and 29 s (196 k-points, bands at 3 k-points) on 16 vCPUs (Intel Xeon).", "HSE06+SOC single point with band energies (4 atoms, 49 k-points, bands at 4 k-points): 70 s on 16 vCPUs (Intel Xeon).", "Together these used 29 vCPU-minutes."]}}